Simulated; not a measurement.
{"formula": "Y3Rh4Si4", "space_group": "Immm", "property": "relaxed structure and formation energy", "method": {"name": "r²SCAN", "program": "dft", "known_error": "On alloys and other crystals with few anions or none in our tests, it missed measured formation enthalpies by 0.05 eV per atom and volumes by 1.5% on average. Its competing phases and elements may have used any of our builds. Put on one zero, their energies agreed within 0.13 meV per atom in nine of ten, but about one magnetic run in fifty ended in another state."}, "notes": ["A learned potential took the relaxation's first steps, and DFT finished it. No distortion of lower symmetry was looked for, except any that an order of spins or orbitals brings, so the crystal may be unstable against one.", "The hull is built from a list of measured and predicted phases of these elements, in the same method. Most of those were relaxed by a learned potential and then loosely by DFT, which in a few left the potential's cell as it was.", "In our tests the cohesive energies of 22 transition metals missed by 0.4 eV per atom on average, and a compound carries its elements' errors in proportion.", "The states at the Fermi level are averaged over about 0.1 eV.", "A label such as Y1 counts that element's sites, in the structure's order.", "The formation energy is relative to hcp Y (ferromagnetic in r²SCAN, unlike the real metal; the moments lower that metal by about 40 meV per Y atom), fcc Rh and diamond Si.", "Our list of phases has no other structure of this formula, so none was compared."], "structure": {"cell": {"a": 4.014, "b": 4.07, "c": 24.139}, "sites": [["Y", "2a", 0, 0, 0], ["Y", "4j", 0.5, 0, 0.3557], ["Rh", "4i", 0, 0, 0.2497], ["Rh", "4j", 0.5, 0, 0.0988], ["Si", "4i", 0, 0, 0.4513], ["Si", "4j", 0.5, 0, 0.1972]], "relaxed_in": "r²SCAN", "before_relaxation": {"source": "a guess, made by putting other elements into another crystal's structure, and relaxing or resizing it with learned potentials", "space_group": "Immm", "cell": {"a": 3.985, "b": 4.103, "c": 24.038}, "sites": [["Y", "2a", 0, 0, 0], ["Y", "4j", 0.5, 0, 0.355], ["Rh", "4i", 0, 0, 0.2501], ["Rh", "4j", 0.5, 0, 0.0984], ["Si", "4i", 0, 0, 0.451], ["Si", "4j", 0.5, 0, 0.1966]]}}, "values": {"formation_energy_eV_per_atom": -1.129, "energy_above_hull_meV_per_atom": 20, "cohesive_energy_eV_per_atom": 5.93, "band_gap_eV": 0.0, "states_at_fermi_level_per_eV_per_atom": 0.46, "unenhanced_sommerfeld_coefficient_mJ_per_K2_per_mol_of_atoms": 1.08, "density_g_per_cm3": 6.66, "volume_Å3_per_atom": 17.93, "magnetic_order": "none", "dimensions_of_bonding": 3, "is_polar": false, "nearest_neighbours_Å": {"Si–Si": 2.35, "Rh–Si": 2.37, "Y–Si": 3.06}, "neighbours": {"Y1": "8 Si at 3.09 Å and 4 Rh at 3.12 Å", "Y2": "6 Si (2 at 3.06 and 4 at 3.13 Å) and 8 Rh (4 at 3.06, 2 at 3.25 and 2 at 3.26 Å)", "Rh1": "4 Si (2 at 2.37 and 2 at 2.41 Å), 4 Rh at 2.86 Å and 4 Y (2 at 3.25 and 2 at 3.26 Å)", "Rh2": "3 Si (2 at 2.37 and 1 at 2.38 Å) and 6 Y (4 at 3.06 and 2 at 3.12 Å)", "Si1": "1 Si at 2.35 Å, 2 Rh at 2.37 Å and 6 Y (2 at 3.06 and 4 at 3.09 Å)", "Si2": "5 Rh (2 at 2.37, 1 at 2.38 and 2 at 2.41 Å) and 4 Y at 3.13 Å"}, "lowest_mixture_of_other_formulas": [{"formula": "YRhSi", "space_group": "Pnma", "share_of_atoms": 0.545, "formation_energy_eV_per_atom": -1.111, "structure_is_from": "the Materials Project"}, {"formula": "YRh2Si2", "space_group": "I4/mmm", "share_of_atoms": 0.455, "formation_energy_eV_per_atom": -1.194, "structure_is_from": "the Materials Project"}], "energy_above_that_mixture_meV_per_atom": 20}, "notes_on_the_results": {"notes": ["The relaxed crystal is itself among the listed phases, one built by analogy with a form of Ce₃Rh₄Si₄.", "No lower state came from starting with parallel or opposed spins."]}, "run_times": {"relaxation_and_ground_state": ["The learned potential PET-MAD, first guess at the structure, which DFT may not use (11 atoms): 10 s on 4 vCPUs (AMD EPYC).", "r²SCAN single point, 7 runs (11 atoms): from 6 s (144 k-points, light settings) to 25 s (144 k-points, spin-polarised, light settings) on 4 vCPUs (AMD EPYC), summing to 1.7 min.", "r²SCAN single point, 5 runs: from 10 s (11 atoms, 560 k-points) to 21 s (22 atoms, 100 k-points, spin-polarised, light settings) on 16 vCPUs (AMD EPYC), summing to 81 s.", "r²SCAN relaxation, 2 runs (11 atoms): 10 s (200 k-points, 5 steps) and 15 s (560 k-points, 4 steps) on 16 vCPUs (AMD EPYC).", "r²SCAN single point with band energies (11 atoms, 240 k-points, bands at 186 k-points): 12 s on 16 vCPUs (AMD EPYC).", "Together these used 39 vCPU-minutes."]}}